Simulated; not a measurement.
{"step": "Ni(PF3)4* → Ni(PF3)3* + PF3*", "covered_by": "CH3CH(CH2)CH3*, 3 in the cell, or 1.8 a nm²", "abbreviations": {"CH3CH(CH2)CH3": "isobutyl, C4H9"}, "face": "NiAl(110)", "about": "Part of a network of reactions for the thermal atomic layer deposition of NiAl on itself. The slab was cut from the crystal at rev-vdW-DF2's lattice (a = 2.881 Å), and is 6.2 Å thick, with its lowest 50% of atoms held and Al and Ni outermost. In rev-vdW-DF2 it had the lowest surface energy of 8 endings of 5 low-index faces that aren't polar, each in its smallest cell, at chemical potentials midway between those of the film's equilibria with its two neighbouring solids. In rev-vdW-DF2's tests of this slab with Cl, CO and an adatom, a finer k-mesh than the energies' moved an energy of adsorption by up to 0.02 eV (1.2%), a wider cell (where the site was the same) by 0.01 eV (1.1%), and more held layers by 0.04 eV (2.9%), where the percentages are of those energies' mean size.", "method": "Plane-wave PAW DFT in our DFT code. rev-vdW-DF2 made the structures and vibrations, from starts that learned potentials proposed, and r²SCAN+rVV10, optB88-vdW and RPBE are single points on those structures. optB88-vdW is close kin to rev-vdW-DF2, so their agreement shows little. RPBE has no dispersion, so it binds large fragments too weakly, to the slab and to each other. A star marks what is adsorbed. Energies are electronic, with no zero-point energy unless they say so. PET-MAD ran with D3 dispersion. The slab is Al56Ni56, with its lowest 56 atoms held, in a cell of 1.64 nm² by 27.5 Å, with a dipole correction. Its k-mesh is 2×2 shifted for structures and 3×3 for energies, which are extrapolated from a Gaussian smearing of 0.2 eV. Each energy had a search for lower electronic states. rev-vdW-DF2's also tested for a magnet, and the other methods have spin only where it found one. In a bond or a structure the slab's atoms are marked (s) and the layer's (l), and z is from the slab's highest atom under the layer alone. Atoms count as bonded within 1.22 times the sum of their covalent radii plus 0.1 Å, and hollows of different stacking aren't told apart. Wavenumbers are with the slab held still, so by the reduced mass the stretch of a bond to one of its atoms is too low, by up to about half where that atom is much the lighter. The layer is held still too, so the stretch of a heavy atom's bond to one of its light atoms can be several times too low. The layer's copies are spectators, and whatever the equation names is added to them. Every structure has that same count, which stay whole on the slab but are arranged anew, and its energy is taken against the layer alone, as its own search arranged it, which needn't be the lowest way. What is added can squeeze the spectators into the rest of a small cell, which can cost more than on a wide face at this coverage. Only a metal atom that is added, bare or in a complex, may bond to spectators, and not if one of its ligands is their like. Any other bond to one counts as another species, and so as another step. Whether such a layer would form, or last at a process's temperature, isn't tested here. Each reactant and product is at its lowest found, in a cell of its own with the whole layer. But Ni(PF3)4* was sought by landing the free molecule, so a lower form may lie behind a barrier. A path may pass through such a form, and the values still count from the given one.", "the_layer_alone_in_rev-vdW-DF2": {"copies_by_their_bonds": {"C to 1 Al": 2, "C to 1 Al and 1 Ni": 1}}, "search": "The learned potential PET-MAD began 18 scans and 40 guesses with the bonds half made, tried tops in 64 further arrangements of the spectators, and refined the lowest. DFT tried 3 of its lowest paths, and a lower one may exist. Moves between sites, of the spectators too, are taken to be faster than the step.", "known_errors": ["Against 15 barriers of small molecules on Ru, Rh, Ir and NiAl, derived from measurements (three are those of functionals that match molecular beams, one of them RPBE), the mean absolute error was 0.41 eV (46% of the mean size) in rev-vdW-DF2, 0.50 (55%) in r²SCAN+rVV10, 0.35 (39%) in optB88-vdW and 0.16 (18%) in RPBE. On average rev-vdW-DF2 put the 7 from the gas 0.56 eV (77%) too low, the 5 splittings on the surface 0.29 eV (31%) too low and the 3 recombinations 0.28 eV (22%) too high. In rev-vdW-DF2, 29 differences between them of over 0.2 eV (0.87 on average) were 58% off, and 86% had the right sign. So rev-vdW-DF2 missed our pass mark (0.2 eV and 25%, with differences under 50% off and 85% right in sign). RPBE met it. Trends between faces are barely tested. No measured case had a halogen, a precursor or a large ligand, or was on Mo or a silicide.", "In all 26 whole reactions that were checked against tabulated enthalpies (of metal halides, carbonyls and RuO₄), all four methods put the way from the gaseous precursor to the film too far uphill, by a mean 1.6 to 1.9 eV a molecule (47% to 57% of the mean size). Their spread doesn't show this error, and how it's shared among the steps is unknown.", "That check is of clean faces. Among spectators only two values were checked, water's binding among O on Ru and CO's barrier to burning among O on Rh (with 0.44 of a layer, against the measured 0.5), and the mean absolute error was 0.18 eV (20% of the mean size) in rev-vdW-DF2, 0.33 (37%) in r²SCAN+rVV10, 0.18 (21%) in optB88-vdW and 0.27 (30%) in RPBE. These are too few for a pass.", "A lower arrangement may exist. A fragment that is no step's reactant has seldom had such a start.", "Of 161 random states and tops on covered faces, a search twice as long from another seed found one lower by over 0.1 eV for 29 (18%), by 1.12 eV at most, and only a higher one for 25. It found one for 1 of the 2 that had none.", "In 14 random cases with no spin in the narrower cells, VASP's r²SCAN+rVV10 gave the saddles' heights over their two ends within 0.008 eV of this program's on average (1.0% of their mean size), and 0.04 eV at worst."], "outcome": "On the lowest proposed path DFT couldn't converge this step's saddle, so the barrier is only an estimate, which may be too high or too low. The top is no stationary point: DFT relaxed it with its reacting coordinates held where PET-MAD's path was highest, and with springs on any other bond within the adsorbate that was about to part. Its distances from the slab were held too, as a first relaxation slid away from that point or was otherwise unsound. ", "top_above_the_reactants_eV": {"clean": {"rev-vdW-DF2": 1.29, "r²SCAN+rVV10": 1.52, "optB88-vdW": 1.2, "RPBE": 1.47}}, "top_above_the_free_molecule_eV": {"clean": {"rev-vdW-DF2": 0.84, "r²SCAN+rVV10": 1.01, "optB88-vdW": 0.57, "RPBE": 1.66}}, "in_rev-vdW-DF2": {"apart": {"Ni(PF3)4*": "it lies clear of the slab"}, "at_the_top": {"bonds_to_the_slab_Å": "none, and the nearest contact is 2.81 Å", "own_bonds_Å": {"Ni1–P3": 2.09, "F2–P3": 1.58, "P3–F4": 1.58, "P3–F5": 1.58, "F6–P7": 1.6, "P7–F8": 1.61, "P7–F9": 1.6, "Ni1–P11": 2.08, "F10–P11": 1.6, "P11–F12": 1.58, "P11–F13": 1.59, "Ni1–P15": 2.07, "F14–P15": 1.58, "P15–F16": 1.58, "P15–F17": 1.6}, "bader_charge_e": -0.44, "bader_charges_e": {"Ni1": 0.06, "F2": -0.79, "P3": 2.35, "F4": -0.79, "F5": -0.79, "F6": -0.81, "P7": 2.27, "F8": -0.82, "F9": -0.8, "F10": -0.83, "P11": 2.28, "F12": -0.79, "F13": -0.82, "F14": -0.81, "P15": 2.29, "F16": -0.8, "F17": -0.83}, "work_function_eV": {"the_layer_alone": 4.25, "with_it": 4.66}, "wavenumbers_cm-1": "47i 15 18 25 27 29 42 46 48 52 58 65 68 70 80 83 90 116 144 154 160 196 204 209 265 298 301 307 320 334 342 350 352 361 368 453 477 480 495 720 741 755 764 777 779 789 800 808 824 831 853", "to_the_nearest_spectators_Å": ["F14–H(l) 2.57", "F17–H(l) 2.57", "P7–H(l) 2.88"], "structure_Å": "Ni1 0.00 0.00 3.70; F2 0.12 -0.54 6.68; P3 -0.83 0.14 5.61; F4 -2.17 -0.57 6.06; F5 -1.03 1.51 6.36; F6 -4.02 0.21 2.90; P7 -2.96 1.40 3.01; F8 -3.96 2.62 2.68; F9 -3.12 1.62 4.59; F10 2.01 -2.25 2.71; P11 0.61 -1.97 3.43; F12 1.02 -2.68 4.78; F13 -0.21 -3.20 2.84; F14 3.03 0.62 3.04; P15 1.66 1.23 3.56; F16 2.22 1.76 4.95; F17 1.79 2.64 2.81; H(l) 4.75 -1.29 3.12; H(l) 4.18 3.56 2.62; H(l) -0.77 3.15 3.69"}}, "notes": ["In RPBE the reactant lies above the free molecule at this structure, so barriers and rates from that state mean little there."], "run_times": ["a search for a fragment's layers with the learned potential PET-MAD (255 atoms): 14,221 s on 16 vCPUs (Intel Xeon).", "anneals by molecular dynamics, and relaxations with a learned potential, and not DFT (151 atoms): 78 s on one shared H100.", "relaxations with a learned potential, and not DFT (151 atoms): 2 s on one shared H100.", "rev-vdW-DF2 relaxation of a slab in our DFT code, 4 runs (151 atoms): 219 to 571 s each on 16 vCPUs (AMD EPYC, Intel Xeon).", "rev-vdW-DF2 single point on a slab in our DFT code, with a search for lower electronic states, 3 runs (151 atoms): 108 to 860 s each on 16 vCPUs (AMD EPYC, Intel Xeon).", "a search for a fragment's poses with the learned potential PET-MAD (129 atoms): 762 s on 16 vCPUs (AMD EPYC).", "a search for a step's saddles with the learned potential PET-MAD, 2 runs (129 to 168 atoms): 6,397 to 6,511 s each on 16 vCPUs (AMD EPYC, Intel Xeon).", "a search for a fragment's poses among spectators with the learned potential PET-MAD (168 atoms): 1,086 s on 16 vCPUs (Intel Xeon).", "rev-vdW-DF2 search for a saddle and its ends in our DFT code, with the learned potential PET-MAD choosing the steps, 2 runs (168 atoms): 6,128 to 9,231 s each on 16 vCPUs (AMD EPYC, Intel Xeon).", "r²SCAN+rVV10 single point on a slab in our DFT code, with a search for lower electronic states, 2 runs (151 to 168 atoms): 532 to 1,090 s each on 16 vCPUs (Intel Xeon).", "optB88-vdW single point on a slab in our DFT code, with a search for lower electronic states, 2 runs (151 to 168 atoms): 253 to 321 s each on 16 vCPUs (Intel Xeon).", "RPBE single point on a slab in our DFT code, with a search for lower electronic states, 2 runs (151 to 168 atoms): 81 to 282 s each on 16 vCPUs (AMD EPYC, Intel Xeon).", "rev-vdW-DF2 relaxation of a held top in our DFT code, with the learned potential PET-MAD choosing the steps, 2 runs (168 atoms): 196 to 211 s each on 16 vCPUs (Intel Xeon).", "a run of our DFT code that needed more memory (168 atoms): 742 s on 16 vCPUs (AMD EPYC).", "rev-vdW-DF2 single point on a slab in our DFT code, with a search for lower electronic states (168 atoms): 957 s on 32 vCPUs (Intel Xeon).", "rev-vdW-DF2 force constants of an adsorbate by finite differences in our DFT code, 3 runs (168 atoms): 805 to 2,431 s each on 16 vCPUs (AMD EPYC, Intel Xeon)."]}